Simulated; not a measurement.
{"formula": "NbTe4", "space_group": "P4/mcc", "property": "optical response and colour of a metal", "method": {"name": "r²SCAN+rVV10", "program": "dft", "known_error": "In our tests on 21 metals, its reflectance near 633 nm missed the measured one by 4 percentage points in the median, but by 19 to 28 in copper, TiN and AuAl₂, and in an earlier test by 38 in VN."}, "notes": ["The spectrum is that of independent particles, without local fields or spin–orbit coupling. The free electrons' damping isn't calculated, but taken as 0.1 eV. The transitions between bands are smeared by 0.1 eV, and their lifetimes, which would smooth peaks and dips, are left out.", "A reflectance is a flat surface's at normal incidence, and the colour is that of its mirror reflection in daylight. They and ε are means over polarisations. The film is free-standing and has that mean ε, and the sunlight is AM1.5G. The sphere is far smaller than the wavelength, and a value for a range is a mean over photon energy.", "The lowest plasmon is taken as the first energy at which ε₁ rises through zero with an ε₂ under 2, or under 5 if that zero is sharp. The strongest peak of energy loss can lie far higher.", "The remaining notes are on the crystal's structure and ground state.", "A real form can lie above another if it is made at high pressure or temperature. DFT can also misrank two forms, as r²SCAN puts rutile above anatase, and hcp Co above bcc."], "values": {"unscreened_plasma_energy_of_free_electrons_eV": 2.36, "least_unscreened_plasma_energy_over_polarisations_eV": 1.93, "polarisation_of_plasmon_and_onset": "along c", "lowest_plasmon_eV": 0.84, "interband_onset_eV": null, "width_of_clear_window_above_plasmon_eV": 0.16, "reflectance_percent": {"450 nm": 44, "550 nm": 43, "633 nm": 43, "650 nm": 43}, "permittivity_at_633_nm": {"ε1": 11, "ε2": 16}, "interband_ε2": {"0.5 eV": 25, "0.75 eV": 5.4, "1 eV": 8.0, "1.25 eV": 16, "1.5 eV": 14, "2 eV": 15, "3 eV": 15, "5 eV": 8.7}, "colour_CIELAB": {"L*": 72, "a*": -1, "b*": -1, "C*": 1}, "sunlight_absorbed_by_an_opaque_piece_percent": 56, "daylight_through_a_10_nm_film_percent": 26, "width_of_hyperbolic_range_eV": 0.01, "absorption_of_a_small_sphere_in_water_um2_per_um3": {"400 to 700 nm": 9.7, "700 to 1350 nm": 3.7}, "mean_interband_ε2_from_800_to_2500_nm": 12}, "structure": {"cell": {"a": 6.538, "c": 6.884}, "sites": [["Nb", "2a", 0, 0, 0.25], ["Te", "8m", 0.1425, 0.3258, 0]], "relaxed_in": "r²SCAN+rVV10", "starting_structure": "a calculated one from the Materials Project"}, "ground_state": {"method": "r²SCAN+rVV10", "program": "dft", "energy_above_hull_meV_per_atom": 18, "magnetic_order": "none"}, "notes_on_the_results": {"notes": ["The free electrons' plasma energy is 2.36 eV (1.9 across c and 3.1 along c). The plasmon is given for light polarised along c, where the crystal conducts best. With the transitions between bands, the lowest plasmon lies at 0.84 eV, where that polarisation's ε₁ rises through zero and ε₂, with the free electrons' part, is 2.2. With such a loss a zero counts only if its width is under a fifth of its energy, and this one's is 0.11 eV, which depends on the assumed damping. By axis, the lowest plasmons are: none under 8 eV (a zero at 0.27 eV is too damped) across c and 0.84 eV along c.", "Up to 8 eV, the mean ε₂ of the transitions between bands has local peaks of 25 at 0.4 eV and 18 at 3.4 eV. For light polarised along c, the ε₂ of the transitions between bands is already over 1 at 0.3 eV, the lowest energy that is looked at, so no onset is given. But it falls under 1 higher up. Counting only energies below 5 eV, it stays there longest from 0.71 eV, and that stretch ends at 1.00 eV. It stays under 1 from the plasmon up to 1.00 eV, which is a clear window of 0.16 eV.", "At 633 nm, by axis, ε is 14 + 20i across c and 7.3 + 7.6i along c. Depending on the polarisation, it reflects 48% across c and 32% along c, a contrast of 17 points by the unrounded values.", "Between 0.5 and 5 eV, a small sphere of it in water absorbs with its most prominent peak at 0.76 eV, where its cross-section for each volume is 11 μm² per μm³ and ε is −3.5 + 2.9i for the polarisation that absorbs most. By 5 eV that cross-section has risen further, to 54. The sphere's plasmon needs ε₁ near −3.5 and a small ε₂.", "From 4.51 eV to 8 eV, the highest that is looked at, ε₁ is negative for one polarisation and positive for another, and that is the widest of several such stretches. But to count as hyperbolic it has to be larger in size than ε₂ in both, and no such range is 0.05 eV wide. Within that stretch it comes nearest at 6.62 eV, where ε is −2.0 + 3.9i across c and 1.9 + 3.7i along c.", "The remaining notes are on the crystal's structure and ground state.", "The crystal lies 18 meV per atom above another structure of this formula, one from the Materials Project in space group P4/ncc."]}, "run_times": {"this_property": ["r²SCAN+rVV10 single point with independent-particle optics (10 atoms, 200 k-points, 90 empty bands): 30 min on 4 vCPUs (AMD EPYC)."]}}